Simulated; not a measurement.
{"material": "amorphous Ta₆₇Ti₁₃Ge₁₂Hf₈ oxide", "family": "optical oxide films and glasses", "design": {"base": "Ta", "second": "Hf", "second_percent": 8, "third": "Ge", "third_percent": 12, "fourth": "Ti", "fourth_percent": 13}, "nominal_atomic_percent": {"Ge": 3.6, "Hf": 2.4, "O": 70.01, "Ta": 20.09, "Ti": 3.9}, "method": "One cell of this glass, which learned potentials quenched from the melt and DFT then relaxed. One cell's values scatter about the glass's. Springs kept the hot anions from pairing. So fast a quench leaves more disorder than a real glass has, and the composition may really crystallise or unmix. VASP then calculated the cells in r²SCAN+rVV10 at one k-point, without spin. A cell counts as relaxed if no force is over 0.15 eV/Å. A learned potential proposes how the ions follow a strain or a field, and directions in which it slides are pinned. That can leave one cell's modulus a fifth too high. The moduli are Voigt's averages, an upper bound. Neighbours are counted within 1.32 times the cation's usual distance to its three nearest anions, and their means are over the cations. The mean bond length averages each kind of bond's median. The formation energy is from the elements' crystals and molecules, whose runs had their own cutoff and k-meshes, with no correction. The electrons' responses are plain r²SCAN's. The spectrum is of independent electrons on a finer mesh, with the empty bands raised by HSE06's shift. Tauc's line is fitted where α is 30,000 to 200,000 per cm, and no gap is given where it ends well below the cells' lowest transitions. The index is at 633 nm, from ε∞ in a finite field, with that spectrum's dispersion.", "check_against_measurements": {"summary": "Against measurements on dense films and bulk glasses of oxides and oxynitrides, this method's mean error, and its root-mean-square error in a change, were: density 1% low and 5% (45 cases); Young's modulus 18% low and 21% (29 cases); index 1% high and 3% (34 cases); dielectric constant κ 3% low and 37% (76 cases); Tauc gap 13% low and 23% (31 cases, and 1 with no value). Over amorphous materials of all sorts, they were 1% high and 2% for 50 bond lengths, and 1% high and 13% for 53 coordination numbers. No formation energy or thermal conductivity was compared.", "properties": {"density": {"bar": "met", "least_change_taken_as_resolved": "12%"}, "Young's modulus": {"bar": "missed, with an error in a change of 21% (23% among films), against a bar of 11% and 64% for predicting no change", "least_change_taken_as_resolved": "26%"}, "refractive index": {"bar": "missed, with an error in a change of 4.1% among films, against a bar of 3.5% and 19% for predicting no change", "least_change_taken_as_resolved": "7%"}, "dielectric constant κ": {"bar": "missed, with an error in a change of 37% (45% among films), against a bar of 15% and 90% for predicting no change", "least_change_taken_as_resolved": "57%"}, "Tauc gap": {"bar": "missed, with an error in a change of 23%, against a bar of 9% and 39% for predicting no change", "least_change_taken_as_resolved": "26%"}, "mean bond length": {"bar": "missed, with an error in a change of 2.7% among films, against a bar of 2% and 22% for predicting no change", "least_change_taken_as_resolved": "4%"}, "mean coordination number": {"bar": "missed, with an error in a change of 13% (15% among films), against a bar of 10% and 69% for predicting no change", "least_change_taken_as_resolved": "17%"}}}, "atoms_in_the_cell": {"Ge": 3, "Hf": 3, "O": 70, "Ta": 20, "Ti": 4}, "density_g_per_cm3": 7.334, "youngs_modulus_gpa": 101.986, "mean_coordination": 5.7, "mean_bond_length_angstrom": 1.959, "formation_energy_ev_per_atom": -2.988, "static_dielectric_constant": 22.31, "refractive_index": 2.145, "tauc_gap_ev": 4.499, "bulk_modulus_gpa": 84.438, "shear_modulus_gpa": 39.265, "electronic_dielectric_constant": 4.415, "hse06_gap_between_levels_at_gamma_ev": 4.422, "failures": [], "structure_from_the_learned_potential": {"cubic_cell_side_angstrom": 10.991, "positions_angstrom": {"Ge": [[5.83, 6.949, 6.996], [8.992, 6.192, 7.652], [9.68, 3.054, 4.475]], "Hf": [[8.493, 8.655, 3.54], [8.191, 1.423, 7.155], [2.136, 7.395, 2.39]], "O": [[4.475, 1.628, 7.224], [3.144, 4.122, 7.045], [8.235, 9.82, 5.188], [8.364, 6.629, 3.927], [10.838, 3.43, 5.794], [4.453, 9.994, 4.687], [9.966, 5.968, 6.249], [6.546, 6.661, 2.09], [8.679, 4.823, 8.694], [9.039, 8.046, 1.586], [8.889, 1.787, 5.377], [0.337, 8.755, 7.061], [1.89, 8.823, 1.133], [6.933, 9.301, 0.744], [1.674, 8.314, 9.394], [3.789, 4.862, 3.107], [4.506, 10.524, 1.816], [0.812, 10.713, 9.156], [6.414, 0.865, 4.261], [8.509, 3.109, 10.687], [5.234, 7.172, 8.764], [0.378, 4.461, 8.249], [4.35, 2.196, 2.636], [8.422, 0.305, 10.801], [5.774, 8.67, 6.372], [8.87, 5.481, 1.098], [6.687, 1.812, 1.624], [2.187, 8.137, 4.267], [5.165, 5.378, 10.959], [0.276, 6.011, 10.803], [10.341, 2.194, 3.072], [0.351, 3.348, 10.697], [6.51, 9.029, 3.516], [10.277, 8.821, 10.709], [6.878, 2.993, 6.832], [9.795, 4.716, 3.652], [9.689, 2.099, 8.372], [1.323, 4.09, 2.264], [2.202, 3.17, 4.955], [2.561, 5.367, 9.646], [2.392, 0.23, 0.139], [3.512, 10.608, 8.557], [8.839, 10.419, 2.548], [7.865, 7.283, 10.146], [2.832, 5.974, 1.135], [2.049, 1.425, 2.499], [6.093, 9.804, 9.122], [5.09, 3.28, 4.847], [3.061, 8.688, 6.83], [1.24, 5.616, 4.884], [4.788, 8.077, 0.344], [4.699, 6.639, 5.608], [10.161, 8.278, 4.726], [6.893, 1.533, 8.963], [7.836, 3.492, 3.709], [9.417, 10.757, 7.172], [1.698, 6.305, 7.246], [5.563, 5.201, 7.514], [10.107, 6.984, 8.84], [1.156, 0.009, 6.434], [6.491, 0.158, 6.938], [0.077, 10.728, 4.162], [5.036, 1.1, 10.541], [0.243, 6.843, 2.698], [3.072, 3.069, 0.507], [4.25, 7.604, 2.805], [4.826, 3.438, 9.024], [6.109, 4.348, 2.32], [7.602, 7.057, 7.113], [10.858, 10.865, 1.055]], "Ta": [[1.821, 9.889, 7.735], [1.377, 4.439, 6.407], [6.209, 8.3, 10.17], [9.528, 6.98, 0.032], [9.996, 3.567, 9.344], [7.835, 5.28, 2.658], [1.08, 6.584, 8.92], [5.163, 0.48, 8.581], [7.3, 1.739, 10.822], [3.734, 1.091, 1.024], [10.552, 6.341, 4.405], [6.178, 2.483, 3.405], [5.065, 3.367, 6.751], [2.77, 3.284, 3.256], [6.329, 10.174, 5.286], [10.471, 9.972, 5.899], [4.487, 5.179, 9.257], [1.772, 4.394, 0.463], [0.993, 9.861, 10.822], [3.79, 8.29, 5.191]], "Ti": [[4.86, 5.796, 1.844], [0.299, 0.75, 2.741], [9.006, 9.929, 0.899], [5.394, 8.94, 1.973]]}}, "structure_relaxed_by_dft": {"cubic_cell_side_angstrom": 10.877, "positions_angstrom": {"Ge": [[5.725, 6.775, 7.018], [8.971, 6.211, 7.623], [9.661, 2.933, 4.412]], "Hf": [[8.333, 8.516, 3.466], [8.118, 1.398, 7.088], [2.126, 7.355, 2.446]], "O": [[4.38, 1.567, 6.717], [3.192, 4.209, 7.157], [8.116, 9.742, 5.129], [8.321, 6.512, 3.937], [10.788, 3.375, 5.726], [4.337, 9.89, 4.704], [9.93, 5.827, 6.238], [6.491, 6.539, 2.188], [8.731, 5.125, 9.048], [8.785, 7.868, 1.484], [9.061, 1.505, 5.315], [0.329, 8.898, 6.843], [1.916, 8.85, 1.268], [6.709, 9.237, 0.738], [1.752, 8.266, 9.401], [3.876, 4.87, 2.953], [4.366, 10.384, 1.782], [0.633, 10.613, 9.058], [6.324, 0.874, 4.34], [8.474, 2.968, 10.637], [5.083, 6.982, 8.725], [0.403, 4.468, 8.202], [4.455, 2.183, 2.485], [8.359, 0.117, 10.488], [5.691, 8.488, 6.34], [8.765, 5.353, 1.004], [6.889, 1.544, 1.709], [2.053, 8.023, 4.37], [5.101, 5.045, 10.759], [0.23, 5.842, 10.614], [10.276, 2.152, 2.942], [0.384, 3.189, 10.684], [6.384, 8.966, 3.521], [10.243, 8.612, 10.682], [6.77, 2.898, 6.499], [9.767, 4.646, 3.56], [9.542, 2.314, 8.201], [1.471, 4.008, 2.357], [2.348, 3.175, 5.06], [2.561, 5.262, 9.565], [2.307, 0.29, 0.092], [3.274, 0.102, 8.454], [8.714, 10.242, 2.487], [7.723, 7.457, 9.883], [2.744, 5.983, 1.098], [2.178, 1.459, 2.538], [5.594, 9.843, 9.114], [4.936, 3.318, 4.543], [2.991, 8.829, 6.86], [1.251, 5.545, 4.812], [4.767, 7.696, 0.464], [4.491, 6.47, 5.733], [9.996, 8.244, 4.675], [6.878, 1.615, 8.838], [7.847, 3.402, 3.831], [9.175, 10.584, 7.25], [1.715, 6.33, 7.154], [5.62, 4.958, 7.525], [10.114, 7.128, 8.672], [0.929, 0.378, 6.336], [6.363, 0.145, 6.964], [0.137, 10.594, 3.995], [5.132, 1.168, 10.556], [0.203, 6.811, 2.641], [3.072, 3.05, 0.4], [4.166, 7.564, 2.917], [4.672, 2.932, 8.791], [6.237, 4.173, 2.159], [7.509, 6.857, 6.991], [10.702, 10.738, 1.005]], "Ta": [[1.689, 10.129, 7.563], [1.371, 4.444, 6.376], [5.986, 8.29, 10.028], [9.326, 6.836, 10.75], [9.933, 3.599, 9.4], [7.86, 5.136, 2.634], [1.159, 6.556, 8.868], [5.009, 0.798, 8.422], [7.272, 1.569, 10.707], [3.686, 1.108, 0.985], [10.441, 6.319, 4.355], [6.262, 2.384, 3.284], [4.954, 3.308, 6.427], [2.963, 3.248, 3.342], [6.188, 10.048, 5.306], [10.186, 10.061, 5.762], [4.386, 4.757, 9.062], [1.758, 4.361, 0.532], [1.025, 9.717, 10.698], [3.665, 8.19, 5.267]], "Ti": [[4.877, 5.749, 1.673], [0.408, 0.744, 2.614], [8.923, 9.735, 0.846], [5.275, 8.837, 2.009]]}}, "run_times": ["melt and quench on the learned potential PET-MAD-S 1.6 (with VASP's single points, to correct its pressure), 6 runs (100 atoms): 7,789 to 8,411 s each on 4 vCPUs (AMD EPYC).", "r²SCAN+rVV10 relaxation in VASP, 6 runs (100 atoms): 1,345 to 4,708 s each on 16 vCPUs (AMD EPYC, Intel Xeon).", "r²SCAN response to a field in VASP, 4 runs (100 atoms): 1,199 to 2,959 s each on 16 vCPUs (AMD EPYC, Intel Xeon).", "r²SCAN+rVV10 force constants in VASP, 4 runs (100 atoms): 968 to 1,464 s each on 16 vCPUs (AMD EPYC, Intel Xeon).", "r²SCAN+rVV10 elastic constants in VASP, 6 runs (100 atoms): 1,677 to 2,524 s each on 16 vCPUs (AMD EPYC, Intel Xeon).", "HSE06 levels in VASP, 4 runs (100 atoms): 215 to 334 s each on 16 vCPUs (AMD EPYC).", "r²SCAN optical spectrum in VASP, 4 runs (100 atoms): 557 to 1,112 s each on 16 vCPUs (AMD EPYC, Intel Xeon)."]}